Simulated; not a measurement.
{"formula": "TlCoF5", "space_group": "C2/c", "property": "lattice thermal conductivity", "of": {"temperature_K": 300}, "method": {"name": "harmonic phonons by finite displacements in r²SCAN+U", "program": "Our DFT code for the forces and phonopy 4.13 for the interpolation, with our own scripts for the force constants and sums", "known_error": "In our tests of r²SCAN, 11 of 136 crystals with a measured structure had an imaginary mode, and in 7 crystals whose lowest mode was at 20i to 73i cm⁻¹, VASP's lay within 9 cm⁻¹ of it."}, "notes": ["Wavevectors q are in the reciprocal axes of the conventional cell.", "The vibrations are calculated without spin–orbit coupling, which can shift them with such heavy atoms.", "The remaining notes are on the crystal's structure and ground state.", "In our tests on five chlorides and bromides, the gap in r²SCAN with a U was up to 1.5 eV too narrow. We have tested no fluoride, whose gap may be several eV too narrow.", "r²SCAN+U can choose the wrong magnetic order, or give one to a crystal that really has none."], "caution": "Some of these results are doubtful; see the notes after them.", "values": {"conductivity_W_per_m_K": null}, "structure": {"cell": {"a": 8.924, "b": 6.604, "c": 7.523, "beta": 114.23}, "sites": [["Tl", "4e", 0, 0.4485, 0.25], ["Co", "4a", 0, 0, 0], ["F", "4e", 0, 0.1048, 0.25], ["F", "8f", 0.018, 0.3069, 0.9675], ["F", "8f", 0.2437, 0.0401, 0.6311]], "relaxed_in": "r²SCAN+U (U = 2.3 eV on Co)", "starting_structure": "a calculated one from the Alexandria database"}, "ground_state": {"method": "r²SCAN+U", "program": "our DFT code", "energy_above_hull_meV_per_atom": 25, "magnetic_order": "antiferromagnetic"}, "notes_on_the_results": {"notes": ["No conductivity was calculated, since the Boltzmann equation needs every phonon to be real.", "There are imaginary modes at 1 of the 6 wavevectors that were calculated. The lowest calculated mode is 22i cm⁻¹ at q = (1/2, 1/2, 0). It has 99% of its kinetic energy on F. F moves furthest. So the crystal would probably distort at 0 K, unless zero-point motion prevents it. Heat can make such a structure stable, which harmonic phonons can't show."]}, "run_times": {"this_property": ["Our DFT code, r²SCAN+U single point, 108 runs (spin-polarised): from 27 s (28 atoms, 64 k-points) to 3.2 min (56 atoms, 32 k-points) on 16 vCPUs, summing to 2.5 h.", "Our DFT code, PBEsol+U single point, 2 runs (28 atoms, 24 k-points, spin-polarised): 23 to 25 s each on 4 vCPUs (Intel Xeon).", "Our DFT code, PBEsol+U single point, 2 runs (28 atoms, spin-polarised): 19 s (128 k-points) and 20 s (96 k-points) on 16 vCPUs.", "Our DFT code, PBEsol+U search for the lowest filling of the orbitals (28 atoms, 8 k-points, spin-polarised, light settings): 5.0 min on 4 vCPUs (Intel Xeon).", "Our DFT code, PBEsol+U relaxation (28 atoms, 60 k-points, spin-polarised, 5 steps): 25 s on 16 vCPUs (Intel Xeon).", "Our DFT code, PBEsol+U single point with band energies, 2 runs (28 atoms, 96 k-points, spin-polarised): 19 s (bands at 5 k-points) and 63 s (bands at 124 k-points) on 16 vCPUs (Intel Xeon).", "Our DFT code, PBEsol+U DFPT permittivity and Born charges with their ground state (28 atoms, 64 k-points, further k-points of its own for the field's response, spin-polarised): 6.1 min on 16 vCPUs (Intel Xeon).", "phonopy, phonon spectrum and thermal properties from given force constants (14 atoms): 5 s on 4 vCPUs (AMD EPYC).", "phonopy, phonon density of states from given force constants (14 atoms): 3 s on 4 vCPUs (AMD EPYC).", "Together these used 42 vCPU-hours."]}}